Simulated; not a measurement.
{"formula": "Nb2AlC", "space_group": "P6_3/mmc", "property": "relaxed structure and ground state", "method": {"name": "PBE", "program": "dft", "in_general": "The crystal is relaxed with density functional theory in a plane-wave PAW code, using PBE, a GGA functional, with spin. DFT starts from a learned potential's guess (PET-MAD or PET-OMat) where that lies near the starting structure, and from the starting structure too where the guess goes far. A few collinear magnetic orders are tried wherever a moment survives, and the relaxation keeps the starting symmetry unless such an order lowers it. All this is at 0 K, for perfectly ordered crystals, without zero-point energy, spin–orbit coupling, a Hubbard U or long-range dispersion forces."}, "structure": {"cell": {"a": 3.119, "c": 13.94}, "sites": [["Nb", "4f", "1/3", "2/3", 0.5888], ["Al", "2c", "1/3", "2/3", 0.25], ["C", "2a", 0, 0, 0]], "relaxed_in": "PBE", "starting_structure": "a calculated one from the Materials Project", "before_relaxation": {"space_group": "P6_3/mmc", "cell": {"a": 3.123, "c": 13.938}, "sites": [["Nb", "4f", "1/3", "2/3", 0.5897], ["Al", "2c", "1/3", "2/3", 0.25], ["C", "2a", 0, 0, 0]]}}, "values": {"volume_Å3_per_atom": 14.68, "density_g_per_cm3": 6.36, "formation_energy_eV_per_atom": -0.543, "band_gap_eV": 0.0, "magnetic_order": "none"}, "notes_on_the_results": {"notes": ["Relaxed Nb₂AlC: space group P6_3/mmc, 8 atoms in the primitive cell, 14.68 Å³ per atom, 6.36 g/cm³", "Neighbours: Nb has 3 C at 2.19 Å, 3 Al at 2.88 Å and 9 Nb (3 at 3.06 and 6 at 3.12 Å). Al has 6 Nb at 2.88 Å and 6 Al at 3.12 Å [anticuboctahedron]. C has 6 Nb at 2.19 Å [CNb₆ octahedron].", "Formation energy: −0.543 eV per atom, from bcc Nb (space group Im-3m), fcc Al (space group Fm-3m) and graphite (space group P6_3/mmc).", "Magnetism: no moments. No lower state came from starting with parallel spins.", "Band gap (PBE): none, so it is a metal. The density of states at the Fermi level, averaged over about 0.1 eV, is 0.44 per eV per atom."]}, "run_times": {"this_calculation": ["PBE single point, 5 runs (8 atoms): from 8 s (128 k-points, spin-polarised) to 14 s (1,024 k-points) on 4 vCPUs (Intel Xeon), summing to 52 s.", "PBE relaxation, 2 runs (8 atoms): 16 s (432 k-points, 7 steps) and 17 s (1,024 k-points, 4 steps) on 4 vCPUs (Intel Xeon).", "PBE single point with band energies (8 atoms, 507 k-points, bands at 164 k-points): 12 s on 4 vCPUs (Intel Xeon).", "Together these used 6.5 vCPU-minutes."]}}